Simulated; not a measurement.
{"formula": "BaLaAgSe2S", "space_group": "Cmcm", "property": "surface energy and band edges", "of": {"face": "(0 0 1)", "termination": "half a plane of BaAgS, with Se at 2.07 Å beneath it as cut"}, "method": {"name": "r²SCAN+rVV10 on a slab, with HSE06 for the band edges that are marked so", "program": "dft", "known_error": "In our tests on ten faces, ionisation energies were on average 0.4 eV off in HSE06 and 0.8 in r²SCAN, and up to 1.1 and 1.7 too low (MgO), and seven faces' affinities 0.3 and 0.4 eV off on average, and up to 0.9 and 1.2; the surface energy is untested."}, "notes": ["The band edges are the crystal's own, and leave out the face's states in the gap.", "The cut leaves half of one plane on each side, and a face that ends in a whole plane can have very different values.", "The cut breaks 9.9 Ba–Se (3.41 to 3.60 Å), 3.3 Ag–Se (2.63 Å) and 3.3 La–S (2.90 Å) bonds per nm², besides 6.6 Ag–La (3.49 Å) contacts, for the two new faces together.", "The slab is bare and stoichiometric. A learned potential (PET-OMat) chose its cut and starting positions, from which r²SCAN+rVV10 relaxed it, with its middle held. A reconstruction may have been missed.", "The remaining notes are on the crystal's structure and ground state.", "r²SCAN+rVV10 puts Cu's and Ag's filled d levels too high, so such a compound's gap is typically 0.6 to 1.1 eV too narrow, and can close."], "values": {"surface_energy_J_per_m2": 0.77, "ionisation_energy_eV": 4.77, "electron_affinity_eV": 2.9, "ionisation_energy_hse06_eV": 5.06, "electron_affinity_hse06_eV": 2.76, "gap_at_face_eV": 1.69, "filled_surface_states_above_valence_top_eV": 0.18, "tensile_surface_stress_averaged_over_directions_N_per_m": -0.1, "outer_atoms_move_out_from_slab_middle_A": {"Ba": -0.52, "S": 0.05, "Ag": -0.15}}, "structure": {"cell": {"a": 4.343, "b": 14.02, "c": 10.804}, "sites": [["Ag", "4c", 0, 0.4732, 0.25], ["Ba", "4c", 0, 0.7399, 0.25], ["La", "4a", 0, 0, 0], ["Se", "8f", 0, 0.3567, 0.0588], ["S", "4c", 0, 0.0755, 0.25]], "relaxed_in": "r²SCAN+rVV10", "starting_structure": "a calculated one from the Open Quantum Materials Database", "slab": {"atoms": 48, "thickness_A": 21.6, "surface_cell": {"a": 4.34, "b": 14.02, "gamma": 90.0}}}, "ground_state": {"method": "r²SCAN+rVV10", "program": "dft", "energy_above_hull_meV_per_atom": 0, "magnetic_order": "none"}, "run_times": {"this_property": ["The learned potential PET-OMat, first guess at the structure, which DFT may not use (12 atoms): 11 s on 4 vCPUs (AMD EPYC).", "The learned potential PET-OMat, screening and relaxations of candidate slabs, 3 runs (at most 128 atoms): from 37 s (1 face) to 4.6 min (14 faces) on 16 vCPUs, summing to 6.0 min.", "r²SCAN+rVV10 relaxation in a fixed cell, 6 runs (cell with vacuum): from 26 s (48 atoms, 4 k-points, 5 steps) to 78 s (72 atoms, 4 k-points, 5 steps) on 16 vCPUs (AMD EPYC), summing to 4.8 min.", "r²SCAN+rVV10 single point, 6 runs (cell with vacuum): from 21 s (36 atoms, 10 k-points) to 46 s (60 atoms, 10 k-points) on 16 vCPUs (AMD EPYC), summing to 2.9 min.", "r²SCAN+rVV10 single point, 6 runs: from 22 s (12 atoms, 48 k-points) to 60 s (24 atoms, 10 k-points, cell with vacuum) on 4 vCPUs (AMD EPYC), summing to 3.8 min.", "r²SCAN+rVV10 single point with band energies, 3 runs (cell with vacuum): from 1.8 min (48 atoms, 10 k-points, bands at 21 k-points) to 2.1 min (60 atoms, 10 k-points, bands at 21 k-points) on 16 vCPUs (AMD EPYC), summing to 5.8 min.", "r²SCAN+rVV10 single point with band energies, 2 runs (12 atoms, bands at 1 k-point): 11 s (24 k-points) and 15 s (48 k-points) on 4 vCPUs (AMD EPYC).", "HSE06 single point with band energies (12 atoms, 48 k-points, bands at 2 k-points): 36 s on 16 vCPUs (AMD EPYC).", "HSE06 single point, 3 runs (cell with vacuum): from 46 s (24 atoms, 3 k-points) to 3.1 min (48 atoms, 4 k-points) on 16 vCPUs (AMD EPYC), summing to 4.8 min.", "Together these used 7.0 vCPU-hours.", "These runs were for 3 cuts of its faces together."]}}